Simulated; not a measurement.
{"material": "amorphous Al₀.₇Ga₀.₃O₁.₅ on Si", "family": "amorphous insulators on silicon, germanium and other cubic channels", "design": {"channel": "Si", "host": "Al", "guest": "Ga", "share": 0.3, "nitrogen": 0}, "what": "one cell of amorphous Al₀.₇Ga₀.₃O₁.₅", "formula": "Al35Ga15O75", "method": "Quenched from the melt with the learned potential PET-MAD, which also gave the vibrations, and relaxed with its cell in r²SCAN (our DFT code). The gap with vibrations is from one snapshot, so its difference from the gap at rest is noisy. A gap is at Γ. It passes over one filled level for every 20 anions, and up to as many empty ones that are spread over fewer than ten atoms. Our DFT code is version 0.2.0, and VASP is version 6.6.1, in our patched build r10. PET-MAD gives forces in two ways, as the gradient of its energy and by a quicker direct prediction, which needn't agree with it. This cell was quenched with the gradient, and the glasses in the method's own check against measurements with the direct forces. The optical permittivity is from r²SCAN in VASP.", "check_against_measurements": {"summary": "This method failed its check, against internal photoemission from one group on 12 channels and photoemission from seven groups on silicon. Between channels, a change in the insulator's conduction edge over the channel's valence edge was 0.68 eV off (root mean square), where 0.5 was allowed and predicting no change gives 0.70. A change of insulator was 0.69 eV off for electrons, against 0.64, and 0.87 for holes, against 0.92. Without silica, both were about twice as far off as predicting no change. Against internal photoemission, the conduction edges of insulators other than silica lay 0.5 eV too low on silicon, on average, and 0.5 eV too high on germanium. Barriers for holes were 0.7 eV too high on average, and Al₂O₃'s and HfO₂'s on silicon 0.9 to 2.3 eV too high. Nine of the alloy channels weren't compared, SiGe among them. The channel's gap, which the barrier for electrons subtracts, is unchecked, as are the density, the permittivity and the bonds.", "properties": {}}, "caveats": ["By our own rule, a cell is partly crystallised if its cations' strongest Bragg peak is over half a perfect crystal's. Glassy ones have 0.15 to 0.4 of it, and some lie between.", "The hybrid's gaps of these glasses can miss those of real films by about 2 eV either way. Silica's is 9.9 eV against a measured 8.9 (Afanas'ev and Stesmans, 2000)."], "quench_ps": 13.8, "partly_crystallised": false, "density_g_cm3": 3.689, "optical_permittivity_zz": 2.914, "gap_ev": {"r2scan": 3.662, "hse06": 4.813, "dielectric_dependent_pbe0": 6.499, "dielectric_dependent_pbe0_with_vibrations": 6.28}, "cations": {"Al": {"anions_around": 4.629, "median_bond_angstrom": 1.811}, "Ga": {"anions_around": 4.4, "median_bond_angstrom": 1.889}}, "largest_force_left_ev_angstrom": 0.061, "structure_from_learned_potential": {"lattice_angstrom": [[11.311, 0.0, 0.0], [0.0, 11.311, 0.0], [0.0, 0.0, 11.311]], "sites_fractional": [["O", 0.4548, 0.8337, 0.3091], ["O", 0.992, 0.3753, 0.859], ["O", 0.9084, 0.3484, 0.4347], ["O", 0.9943, 0.0951, 0.4872], ["Al", 0.9661, 0.0786, 0.1279], ["Ga", 0.9067, 0.1894, 0.3993], ["Al", 0.6263, 0.6394, 0.5578], ["Al", 0.8286, 0.4459, 0.1221], ["O", 0.044, 0.1675, 0.7276], ["O", 0.3412, 0.5998, 0.9465], ["Ga", 0.2562, 0.8794, 0.6563], ["Ga", 0.5309, 0.3249, 0.5354], ["Ga", 0.759, 0.9599, 0.2051], ["O", 0.3271, 0.0676, 0.3269], ["O", 0.6328, 0.3548, 0.8211], ["O", 0.7544, 0.0266, 0.5832], ["O", 0.1125, 0.3923, 0.6028], ["Al", 0.523, 0.2795, 0.8982], ["Al", 0.0644, 0.3046, 0.228], ["Al", 0.2205, 0.1177, 0.0504], ["O", 0.3417, 0.7383, 0.6532], ["Al", 0.2653, 0.465, 0.3302], ["Al", 0.7587, 0.187, 0.9845], ["Al", 0.1375, 0.7109, 0.37], ["O", 0.6014, 0.1931, 0.0043], ["Al", 0.3472, 0.6408, 0.5338], ["Al", 0.3293, 0.6874, 0.806], ["Al", 0.3736, 0.6489, 0.0882], ["O", 0.3519, 0.586, 0.228], ["O", 0.937, 0.5558, 0.5045], ["O", 0.6243, 0.1994, 0.5972], ["O", 0.9368, 0.7158, 0.8731], ["O", 0.3043, 0.717, 0.4051], ["Al", 0.0433, 0.0916, 0.8655], ["O", 0.677, 0.4767, 0.5875], ["Ga", 0.2847, 0.4154, 0.6375], ["O", 0.3412, 0.3551, 0.2362], ["O", 0.774, 0.1579, 0.8292], ["Al", 0.3595, 0.0896, 0.4862], ["Ga", 0.673, 0.6755, 0.1359], ["O", 0.6045, 0.9728, 0.7605], ["O", 0.5306, 0.1934, 0.2355], ["O", 0.1035, 0.9437, 0.645], ["Al", 0.6074, 0.4787, 0.7295], ["Al", 0.8101, 0.3659, 0.8309], ["Al", 0.2975, 0.4515, 0.8806], ["Al", 0.8767, 0.653, 0.3897], ["O", 0.5832, 0.6128, 0.2551], ["Ga", 0.6854, 0.5072, 0.328], ["O", 0.8804, 0.8032, 0.4588], ["O", 0.3371, 0.9923, 0.7455], ["O", 0.2585, 0.3228, 0.7743], ["O", 0.8052, 0.338, 0.9892], ["O", 0.2042, 0.7844, 0.8279], ["O", 0.413, 0.3692, 0.9653], ["O", 0.8712, 0.3398, 0.6799], ["O", 0.1386, 0.5558, 0.3508], ["O", 0.3626, 0.1677, 0.0923], ["Al", 0.5156, 0.103, 0.0997], ["O", 0.9839, 0.3975, 0.1274], ["Al", 0.6515, 0.2713, 0.2886], ["Al", 0.6913, 0.0998, 0.7099], ["Ga", 0.8598, 0.8568, 0.8207], ["O", 0.7643, 0.5759, 0.0411], ["O", 0.9727, 0.1828, 0.2476], ["O", 0.4698, 0.9961, 0.9825], ["O", 0.8042, 0.0838, 0.0933], ["Al", 0.9404, 0.7964, 0.1803], ["O", 0.1454, 0.3453, 0.3507], ["O", 0.7045, 0.9344, 0.3751], ["O", 0.717, 0.7813, 0.8589], ["O", 0.8713, 0.8551, 0.665], ["O", 0.4659, 0.4084, 0.6569], ["O", 0.4935, 0.6322, 0.4755], ["Al", 0.3089, 0.3286, 0.0834], ["O", 0.1972, 0.4107, 0.994], ["O", 0.5923, 0.9839, 0.1806], ["O", 0.9855, 0.9451, 0.885], ["Al", 0.5549, 0.947, 0.3298], ["Al", 0.0967, 0.0929, 0.5965], ["O", 0.7267, 0.6297, 0.4379], ["O", 0.8302, 0.5537, 0.2589], ["Al", 0.4682, 0.0099, 0.8238], ["O", 0.3136, 0.8016, 0.079], ["O", 0.2462, 0.1466, 0.5946], ["O", 0.9285, 0.9487, 0.2109], ["O", 0.1841, 0.8471, 0.2878], ["Ga", 0.0017, 0.8322, 0.5688], ["Al", 0.7658, 0.8764, 0.5338], ["Al", 0.0526, 0.3353, 0.9967], ["O", 0.7422, 0.1699, 0.3682], ["Ga", 0.4575, 0.8405, 0.9998], ["Al", 0.1811, 0.8635, 0.1369], ["Al", 0.5958, 0.7924, 0.7507], ["Al", 0.3874, 0.2133, 0.2964], ["O", 0.1324, 0.0071, 0.1048], ["O", 0.3126, 0.9391, 0.5108], ["O", 0.6033, 0.3765, 0.3951], ["Ga", 0.8319, 0.4381, 0.5571], ["Al", 0.3129, 0.8813, 0.3691], ["O", 0.5709, 0.6314, 0.7171], ["O", 0.5187, 0.0384, 0.4514], ["Al", 0.6613, 0.0944, 0.4808], ["O", 0.4535, 0.1683, 0.8127], ["O", 0.307, 0.4909, 0.4899], ["O", 0.1198, 0.7413, 0.5221], ["O", 0.7809, 0.797, 0.1519], ["O", 0.4088, 0.2424, 0.4532], ["Al", 0.4514, 0.6727, 0.3274], ["Ga", 0.0729, 0.7948, 0.9119], ["O", 0.458, 0.8015, 0.8398], ["O", 0.7708, 0.5168, 0.7942], ["O", 0.524, 0.7119, 0.0681], ["Ga", 0.2923, 0.161, 0.7598], ["O", 0.6474, 0.7947, 0.5972], ["O", 0.1989, 0.1123, 0.8964], ["Al", 0.0259, 0.3259, 0.7157], ["Ga", 0.0558, 0.4473, 0.4546], ["Ga", 0.7955, 0.6349, 0.8932], ["O", 0.9925, 0.7128, 0.2957], ["O", 0.0618, 0.7816, 0.0757], ["O", 0.1623, 0.2483, 0.1175], ["O", 0.7152, 0.3754, 0.2014], ["O", 0.2874, 0.5413, 0.7492], ["O", 0.993, 0.1713, 0.9917]]}, "structure_after_r2scan": {"lattice_angstrom": [[11.236, 0.016, 0.05], [0.016, 11.258, -0.24], [0.05, -0.24, 11.358]], "sites_fractional": [["O", 0.4597, 0.8301, 0.3078], ["O", 0.9931, 0.3777, 0.8621], ["O", 0.9143, 0.3514, 0.4354], ["O", 0.0046, 0.0963, 0.4825], ["Al", 0.966, 0.0782, 0.121], ["Ga", 0.9154, 0.1898, 0.3986], ["Al", 0.6217, 0.631, 0.5622], ["Al", 0.8283, 0.4435, 0.1222], ["O", 0.0477, 0.1702, 0.7291], ["O", 0.3452, 0.604, 0.9449], ["Ga", 0.2516, 0.8771, 0.6456], ["Ga", 0.5316, 0.3167, 0.5302], ["Ga", 0.7532, 0.9598, 0.1893], ["O", 0.3595, 0.0464, 0.3113], ["O", 0.6281, 0.3536, 0.8193], ["O", 0.7501, 0.0173, 0.5814], ["O", 0.1132, 0.3935, 0.6043], ["Al", 0.5206, 0.2767, 0.8947], ["Al", 0.0632, 0.3075, 0.2254], ["Al", 0.2294, 0.1175, 0.048], ["O", 0.3422, 0.7395, 0.6545], ["Al", 0.2657, 0.4637, 0.3333], ["Al", 0.7581, 0.1871, 0.9796], ["Al", 0.1365, 0.7126, 0.3701], ["O", 0.5991, 0.193, 0.9994], ["Al", 0.3472, 0.6404, 0.5325], ["Al", 0.3313, 0.6922, 0.8089], ["Al", 0.3788, 0.6558, 0.0863], ["O", 0.3545, 0.5903, 0.2219], ["O", 0.9379, 0.5616, 0.5096], ["O", 0.6253, 0.1949, 0.591], ["O", 0.9368, 0.7138, 0.8819], ["O", 0.3054, 0.7156, 0.4062], ["Al", 0.0469, 0.0916, 0.8631], ["O", 0.6763, 0.4741, 0.5897], ["Ga", 0.2854, 0.4156, 0.6389], ["O", 0.3488, 0.3588, 0.2389], ["O", 0.7717, 0.1641, 0.8224], ["Al", 0.3662, 0.0872, 0.4851], ["Ga", 0.6722, 0.6735, 0.1367], ["O", 0.6062, 0.9717, 0.767], ["O", 0.5453, 0.1725, 0.2378], ["O", 0.1002, 0.9507, 0.6496], ["Al", 0.6045, 0.4751, 0.731], ["Al", 0.8051, 0.36, 0.829], ["Al", 0.2959, 0.4562, 0.8822], ["Al", 0.874, 0.6525, 0.3937], ["O", 0.5862, 0.6085, 0.254], ["Ga", 0.6853, 0.5037, 0.3278], ["O", 0.8702, 0.8072, 0.4692], ["O", 0.3331, 0.991, 0.7348], ["O", 0.2578, 0.3254, 0.7757], ["O", 0.8023, 0.338, 0.987], ["O", 0.2036, 0.7861, 0.8313], ["O", 0.4098, 0.3671, 0.9653], ["O", 0.8738, 0.341, 0.6789], ["O", 0.1374, 0.5563, 0.351], ["O", 0.3648, 0.1762, 0.1091], ["Al", 0.5111, 0.1033, 0.087], ["O", 0.9833, 0.3983, 0.1282], ["Al", 0.6608, 0.2654, 0.2912], ["Al", 0.682, 0.1003, 0.7064], ["Ga", 0.8594, 0.8553, 0.839], ["O", 0.7665, 0.5709, 0.0439], ["O", 0.9736, 0.1842, 0.2431], ["O", 0.4349, 0.0089, 0.9757], ["O", 0.7992, 0.0807, 0.0838], ["Al", 0.9411, 0.7972, 0.1847], ["O", 0.1475, 0.3442, 0.3482], ["O", 0.6839, 0.9658, 0.3368], ["O", 0.7162, 0.778, 0.8692], ["O", 0.8759, 0.8529, 0.6835], ["O", 0.4633, 0.4033, 0.6518], ["O", 0.4934, 0.6292, 0.4741], ["Al", 0.3074, 0.34, 0.086], ["O", 0.1963, 0.4218, 0.9987], ["O", 0.5668, 0.9629, 0.142], ["O", 0.9877, 0.9464, 0.8947], ["Al", 0.5262, 0.9727, 0.3072], ["Al", 0.1023, 0.0964, 0.5952], ["O", 0.7251, 0.6248, 0.4436], ["O", 0.8311, 0.5528, 0.2611], ["Al", 0.4595, 0.9966, 0.8206], ["O", 0.3205, 0.8086, 0.0858], ["O", 0.2521, 0.1521, 0.5925], ["O", 0.9269, 0.9519, 0.2023], ["O", 0.183, 0.8454, 0.2892], ["Ga", 0.9995, 0.8394, 0.5717], ["Al", 0.7675, 0.8643, 0.5717], ["Al", 0.0553, 0.3377, 0.9961], ["O", 0.7513, 0.1775, 0.3785], ["Ga", 0.4712, 0.859, 0.0235], ["Al", 0.1844, 0.8675, 0.1403], ["Al", 0.5936, 0.7854, 0.7649], ["Al", 0.3933, 0.2096, 0.2835], ["O", 0.1386, 0.0109, 0.1051], ["O", 0.2993, 0.9436, 0.502], ["O", 0.5997, 0.3739, 0.3921], ["Ga", 0.835, 0.4407, 0.5608], ["Al", 0.3162, 0.8739, 0.3652], ["O", 0.5604, 0.626, 0.7249], ["O", 0.5176, 0.0313, 0.4614], ["Al", 0.6672, 0.0797, 0.4689], ["O", 0.4561, 0.1629, 0.8059], ["O", 0.3038, 0.491, 0.4912], ["O", 0.1206, 0.7492, 0.5233], ["O", 0.7825, 0.7944, 0.1488], ["O", 0.4069, 0.237, 0.4411], ["Al", 0.4551, 0.6717, 0.3261], ["Ga", 0.075, 0.7923, 0.919], ["O", 0.4588, 0.813, 0.8504], ["O", 0.767, 0.5134, 0.796], ["O", 0.5298, 0.7129, 0.0645], ["Ga", 0.2952, 0.1622, 0.758], ["O", 0.6463, 0.7832, 0.6139], ["O", 0.202, 0.1174, 0.8961], ["Al", 0.0282, 0.3291, 0.718], ["Ga", 0.0581, 0.4495, 0.458], ["Ga", 0.7968, 0.6304, 0.8994], ["O", 0.9884, 0.7188, 0.303], ["O", 0.0653, 0.7807, 0.0813], ["O", 0.1644, 0.2537, 0.1113], ["O", 0.7191, 0.368, 0.2024], ["O", 0.2856, 0.5436, 0.7516], ["O", 0.991, 0.1724, 0.9902]]}, "run_times": ["r²SCAN and HSE06 on the channel's crystal in our DFT code (8 atoms): 26 s on 16 vCPUs (Intel Xeon).", "melt and quench of the insulator on the channel with PET-MAD, 10 runs (239 atoms): 629 to 1,143 s each on 16 vCPUs (AMD EPYC, Intel Xeon).", "r²SCAN relaxation of the stack in our DFT code, 10 runs (239 atoms): 97 to 229 s each on 16 vCPUs (Intel Xeon).", "melt, quench and vibrations of the glass with PET-MAD, on its energy's gradient, 6 runs (125 atoms): 5,572 to 5,765 s each on 4 vCPUs (AMD EPYC).", "r²SCAN relaxation of the glass in our DFT code, 6 runs (125 atoms): 160 to 303 s each on 16 vCPUs (AMD EPYC, Intel Xeon).", "levels of the glass in our DFT code, once with HSE06 and twice with dielectric-dependent PBE0, 6 runs (125 atoms): 225 to 389 s each on 16 vCPUs (AMD EPYC, Intel Xeon)."]}